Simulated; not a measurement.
{"molecule": "BMe2F", "what": "How fluorodimethylborane ionises, takes up an electron and breaks into ions, in the gas", "formula": "C2H6BF", "ligands": {"Me": "methyl"}, "about": "Each species is calculated as one molecule in vacuum, in its lowest form found. Molecules are chosen to fill series, and some have never been made.", "series": ["The ions of MMe2F, in the gas", "The ions of BFX2, in the gas", "The ions of BMe2X, in the gas", "The ions of BMeₙF, in the gas", "The ions of BMe₃₋ₙFₙ, in the gas", "Ions by the loss of Me from MMe2F, in the gas", "Ions by the loss of X from BFX2, in the gas", "Ions by the loss of Me from BMe2X, in the gas", "Ions by the loss of Me from BMe₃₋ₙFₙ, in the gas", "Ions by the loss of F from MMe2F, in the gas", "Ions by the loss of F from BFX2, in the gas", "Ions by the loss of X from BMe2X, in the gas", "Ions by the loss of F from BMeₙF, in the gas", "Ions by the loss of F from BMe₃₋ₙFₙ, in the gas"], "method": {"program": "PySCF 2.15.1, with density fitting. Our own code converges most of its orbitals, by direct minimisation, moves the atoms, and does some of its sums in a faster order.", "structures": "Relaxed in ωB97X-D3(BJ) and def2-TZVP (def2-SVP on C and H past 12 atoms), with core potentials beyond Kr, and with diffuse s and p functions for an anion. Differences of its forces gave the harmonic vibrations. Hirshfeld's charges and spins rest on spherical, spin-restricted Hartree–Fock atoms in their ground configurations, with fractional fillings.", "search": "A neutral's shapes, conformers and spins were searched with the learned potential OrbMol-v2, and then with DFT. Each ion was relaxed in its likely spins, first in def2-SVP, from the neutral's structure, from forms that the potential proposed and, with up to 8 atoms, from stretched and bent ones. It's the lowest form that any start reached, even if its bonds changed. Other isomers weren't searched for, and may lie lower.", "energies": "Differences of single points on those structures, with all electrons and scalar relativity (X2C), in x2c-TZVPPall with diffuse s, p and d functions (on H, x2c-TZVPall with a diffuse s). Each electronic state is the lowest found in ωB97X-D3(BJ), and the other methods start from it. Open shells are unrestricted, and so is a singlet where that was found to lower it. The main method is ωB97M-V, whose VV10 term is added after convergence, and B2GP-PLYP is a double hybrid. Each species has the spin that is lowest in ωB97M-V, unless all three other functionals put another lower. PBE0, and r²SCAN more so, tend to spread a hole or an extra electron too widely, which makes such ions too stable. An anion counts only if it holds its electron, in ωB97M-V and at its own structure, since the energy of one that doesn't depends on the basis.", "CCSD(T)": "On BHandHLYP's determinant of the same state, in x2c-QZVPPall with diffuse s to f functions (on H, x2c-TZVPPall with diffuse s and p). The empty orbitals are cut to the natural ones with fillings over about 10⁻⁴, and MP2 adds the rest. The valence is correlated, with the outer core of groups 1 to 12 and the filled d shell of groups 13 and 14. It isn't extrapolated to a complete basis.", "shared_terms": "Every method's value includes the same spin–orbit shift, from two-component X2C with Boettger's screening, in a split-valence basis, with 30% exact and 70% non-collinear Slater exchange, whose spin part is scaled where a transition metal's spin would otherwise change. In tests that scaling itself lowered a state by up to 0.14 eV (2% of an ionisation energy), and which states had it isn't recorded. The shift can also miss much of a degenerate level's lowering, which matters most in small radicals of heavy metals. Adiabatic values and thresholds are for 0 K, with the same unscaled zero-point energies. Vertical ones have none. An affinity is positive where the anion lies below the neutral.", "neutrals_whose_search_was_refined_in_PBE0-D3(BJ)_in_dft": ["BMe2F", "BMeF", "CH3", "BMe2"]}, "checks_against_measurements": ["On 58 measured vertical ionisation energies of main-group molecules (all closed-shell, and mostly halides, hydrides and organics), ωB97M-V is off by a mean of 0.14 eV (1.3%), which passes the limit of 3% that was set beforehand, as do its trends. Its mean signed error is -0.7%, and its largest is 0.64 eV. Its differences between related molecules are 8% off, and 123 of the 123 that are clearly not zero have the right sign. The other methods' mean errors are PBE0-D3(BJ) 2.6% on 58, r²SCAN-D4 3.9% on 58, B2GP-PLYP-D3(BJ) 1.5% on 58, CCSD(T) 0.8% on 57.", "On 34 measured adiabatic ionisation energies of main-group molecules (mostly small hydrides, halides and alkyls, and none of Ga, In, Sn or Zn), ωB97M-V is off by a mean of 0.16 eV (1.6%), which passes the limit of 3% that was set beforehand, as do its trends. Its mean signed error is -1.5%, and its largest is 0.49 eV. Its differences between related molecules are 6% off, and 62 of the 63 that are clearly not zero have the right sign. The other methods' mean errors are PBE0-D3(BJ) 2.0% on 52, r²SCAN-D4 2.6% on 52, B2GP-PLYP-D3(BJ) 1.4% on 52, CCSD(T) 0.7% on 52. Cases that ωB97M-V was probably fitted to don't count for it.", "On 16 measured thresholds of dissociative ionisation (of halomethanes, three hydrides and three carbonyls), ωB97M-V is off by a mean of 0.25 eV (2.1%), which passes the limit of 3% that was set beforehand, as do its trends. It had no case like this one, so this counts as unchecked.", "Vertical affinities and the other thresholds have no check of their own."], "check_of_the_search": "120 of these molecules, of up to 25 atoms, were drawn at random and calculated again from other starts, with twice the search. Of 63 main-group ones, 59 kept their ionisation energies and adiabatic affinity within 0.05 eV (about 0.5% of an ionisation energy), and in 1 a value changed by over 0.2 eV or only one search found the ion. Of 57 with a transition metal, 54 kept their ionisation energies and adiabatic affinity within 0.05 eV (about 0.5% of an ionisation energy), and in none a value changed by over 0.2 eV or only one search found the ion.", "check_in_a_second_code": "Psi4 1.11 repeated ωB97M-V's single points for 56 small molecules drawn at random, from its own first guess and with no search for the electronic state. Of 99 adiabatic ionisation energies and affinities, 88 agree within 0.02 eV (about 0.2% of an ionisation energy, or 1% of an affinity), and 9 differ by over 0.1 eV. In 8 of those Psi4's total energies are the higher, as they would be if it stopped in a higher state. The median difference is 0.3 meV. ", "ionisation": {"vertical_ionisation_energy": {"eV": {"ωB97M-V": 11.18, "PBE0-D3(BJ)": 10.99, "r²SCAN-D4": 10.77, "B2GP-PLYP-D3(BJ)": 11.23, "CCSD(T)": 11.4}, "agreement": "They agree on its sign, and span 0.63 eV (6% of ωB97M-V's).", "of_which_eV": {"spin–orbit": 0.0}}, "adiabatic_ionisation_energy": {"eV": {"ωB97M-V": 10.37, "PBE0-D3(BJ)": 10.2, "r²SCAN-D4": 10.04, "B2GP-PLYP-D3(BJ)": 10.39, "CCSD(T)": 10.52}, "agreement": "They agree on its sign, and span 0.48 eV (5% of ωB97M-V's).", "of_which_eV": {"zero-point": -0.09, "spin–orbit": 0.0}}, "the_ion's_relaxation_from_the_neutral's_structure_in_ωB97M-V_eV": -0.73, "the_orbital_that_is_emptied_in_ωB97M-V": {"percent_on": {"C 2p": 58, "F 2p": 17, "B 2p": 11, "H 1s": 8}, "rms_radius_Å": 1.6, "without_that_electron_it_is_a": "doublet"}}, "attachment": {"notes": ["At the neutral's structure, BMe2F⁻ isn't bound in these calculations, so no vertical affinity is given.", "No form of BMe2F⁻ was found that holds its electron and lies less than 1 eV above BMe2F, in ωB97X-D3(BJ) and without zero-point energy."]}, "breaking": {"a_threshold_is": "The least energy that an electron has to bring, for two parts at rest in their lowest forms. An ion can appear later than that, since no barrier or rate of breaking is calculated, and attachment happens only at the molecule's resonances, which aren't calculated either. A negative threshold means that the step gives out energy. To break a bond into neutrals or an ion pair, an electron usually has to excite the molecule first, which can take several eV more than the energy given. Only the breaks that are listed were calculated, and another, such as one within a ligand or the loss of H2 or HX, may need less.", "breaks": [{"parts": [{"species": "BMeF", "name": "fluoro(methyl)boron", "spins": {"BMeF": "doublet", "BMeF⁺": "singlet", "BMeF⁻": "singlet"}, "in_ωB97M-V_eV": {"adiabatic ionisation energy": 6.77, "adiabatic electron affinity": 0.41}}, {"species": "CH3", "name": "methyl radical", "spins": {"CH3": "doublet", "CH3⁺": "singlet", "CH3⁻": "singlet"}, "in_ωB97M-V_eV": {"adiabatic ionisation energy": 9.74, "adiabatic electron affinity": 0.05}}], "thresholds": [{"bond dissociation energy at 0 K": "BMe2F → BMeF + CH3", "eV": {"ωB97M-V": 4.59, "PBE0-D3(BJ)": 4.4, "r²SCAN-D4": 4.19, "B2GP-PLYP-D3(BJ)": 4.43, "CCSD(T)": 4.5}, "agreement": "They agree on its sign, and span 0.40 eV (9% of ωB97M-V's).", "of_which_eV": {"zero-point": -0.25, "spin–orbit": 0.0}}, {"dissociative ionisation": "e⁻ + BMe2F → BMeF⁺ + CH3 + 2 e⁻", "eV": {"ωB97M-V": 11.37, "PBE0-D3(BJ)": 11.4, "r²SCAN-D4": 11.23, "B2GP-PLYP-D3(BJ)": 11.33, "CCSD(T)": 11.42}, "agreement": "They agree on its sign, and span 0.19 eV (2% of ωB97M-V's).", "of_which_eV": {"zero-point": -0.22, "spin–orbit": 0.0}, "dissociation_energy_of_BMe2F⁺_into_these_in_ωB97M-V_eV": 1.0}, {"dissociative ionisation": "e⁻ + BMe2F → BMeF + CH3⁺ + 2 e⁻", "eV": {"ωB97M-V": 14.33, "PBE0-D3(BJ)": 14.4, "r²SCAN-D4": 14.34, "B2GP-PLYP-D3(BJ)": 14.2, "CCSD(T)": 14.31}, "agreement": "They agree on its sign, and span 0.20 eV (1% of ωB97M-V's).", "of_which_eV": {"zero-point": -0.21, "spin–orbit": 0.0}, "dissociation_energy_of_BMe2F⁺_into_these_in_ωB97M-V_eV": 3.96}, {"dissociative attachment": "e⁻ + BMe2F → BMeF⁻ + CH3", "eV": {"ωB97M-V": 4.19, "PBE0-D3(BJ)": 4.21, "r²SCAN-D4": 4.05, "B2GP-PLYP-D3(BJ)": 4.19, "CCSD(T)": 4.08}, "agreement": "They agree on its sign, and span 0.16 eV (4% of ωB97M-V's).", "of_which_eV": {"zero-point": -0.3, "spin–orbit": 0.0}}, {"dissociative attachment": "e⁻ + BMe2F → BMeF + CH3⁻", "eV": {"ωB97M-V": 4.54, "PBE0-D3(BJ)": 4.48, "r²SCAN-D4": 4.32, "B2GP-PLYP-D3(BJ)": 4.48, "CCSD(T)": 4.45}, "agreement": "They agree on its sign, and span 0.22 eV (5% of ωB97M-V's).", "of_which_eV": {"zero-point": -0.28, "spin–orbit": 0.0}}, {"ion pair": "e⁻ + BMe2F → BMeF⁺ + CH3⁻ + e⁻", "eV": {"ωB97M-V": 11.31, "PBE0-D3(BJ)": 11.48, "r²SCAN-D4": 11.36, "B2GP-PLYP-D3(BJ)": 11.38, "CCSD(T)": 11.36}, "agreement": "They agree on its sign, and span 0.17 eV (2% of ωB97M-V's).", "of_which_eV": {"zero-point": -0.25, "spin–orbit": 0.0}}]}, {"parts": [{"species": "BMe2", "name": "dimethylboron", "spins": {"BMe2": "doublet", "BMe2⁺": "singlet", "BMe2⁻": "singlet"}, "in_ωB97M-V_eV": {"adiabatic ionisation energy": 5.87, "adiabatic electron affinity": 0.06}}, {"species": "F", "name": "fluorine atom", "spins": {"F": "doublet", "F⁺": "triplet", "F⁻": "singlet"}, "in_ωB97M-V_eV": {"adiabatic ionisation energy": 17.43, "adiabatic electron affinity": 3.34}}], "thresholds": [{"bond dissociation energy at 0 K": "BMe2F → BMe2 + F", "eV": {"ωB97M-V": 7.35, "PBE0-D3(BJ)": 7.11, "r²SCAN-D4": 7.12, "B2GP-PLYP-D3(BJ)": 7.25, "CCSD(T)": 7.31}, "agreement": "They agree on its sign, and span 0.24 eV (3% of ωB97M-V's).", "of_which_eV": {"zero-point": -0.15, "spin–orbit": 0.0}}, {"dissociative ionisation": "e⁻ + BMe2F → BMe2⁺ + F + 2 e⁻", "eV": {"ωB97M-V": 13.22, "PBE0-D3(BJ)": 13.18, "r²SCAN-D4": 13.23, "B2GP-PLYP-D3(BJ)": 13.24, "CCSD(T)": 13.38}, "agreement": "They agree on its sign, and span 0.20 eV (2% of ωB97M-V's).", "of_which_eV": {"zero-point": -0.16, "spin–orbit": 0.0}, "dissociation_energy_of_BMe2F⁺_into_these_in_ωB97M-V_eV": 2.85}, {"dissociative ionisation": "e⁻ + BMe2F → BMe2 + F⁺ + 2 e⁻", "eV": {"ωB97M-V": 24.78, "PBE0-D3(BJ)": 24.54, "r²SCAN-D4": 24.65, "B2GP-PLYP-D3(BJ)": 24.62, "CCSD(T)": 24.63}, "agreement": "They agree on its sign, and span 0.24 eV (1% of ωB97M-V's).", "of_which_eV": {"zero-point": -0.15, "spin–orbit": 0.0}, "dissociation_energy_of_BMe2F⁺_into_these_in_ωB97M-V_eV": 14.41}, {"dissociative attachment": "e⁻ + BMe2F → BMe2⁻ + F", "eV": {"ωB97M-V": 7.3, "PBE0-D3(BJ)": 7.22, "r²SCAN-D4": 7.28, "B2GP-PLYP-D3(BJ)": 7.29, "CCSD(T)": 7.14}, "agreement": "They agree on its sign, and span 0.16 eV (2% of ωB97M-V's).", "of_which_eV": {"zero-point": -0.2, "spin–orbit": 0.0}}, {"dissociative attachment": "e⁻ + BMe2F → BMe2 + F⁻", "eV": {"ωB97M-V": 4.02, "PBE0-D3(BJ)": 3.89, "r²SCAN-D4": 3.84, "B2GP-PLYP-D3(BJ)": 3.9, "CCSD(T)": 3.96}, "agreement": "They agree on its sign, and span 0.18 eV (4% of ωB97M-V's).", "of_which_eV": {"zero-point": -0.15, "spin–orbit": 0.0}}, {"ion pair": "e⁻ + BMe2F → BMe2⁺ + F⁻ + e⁻", "eV": {"ωB97M-V": 9.89, "PBE0-D3(BJ)": 9.96, "r²SCAN-D4": 9.95, "B2GP-PLYP-D3(BJ)": 9.89, "CCSD(T)": 10.03}, "agreement": "They agree on its sign, and span 0.14 eV (1% of ωB97M-V's).", "of_which_eV": {"zero-point": -0.16, "spin–orbit": 0.0}}]}], "notes": ["In ωB97M-V the lowest dissociative ionisation here is e⁻ + BMe2F → BMeF⁺ + CH3 + 2 e⁻, at 11.37 eV. It's the lowest in the other methods too.", "In ωB97M-V the lowest dissociative attachment here is e⁻ + BMe2F → BMe2 + F⁻, at 4.02 eV. It's the lowest in the other methods too."]}, "structures": [{"species": "BMe2F", "spin": "singlet", "in_ωB97X-D3(BJ)": {"parts": [{"part": "B", "count": 1, "Hirshfeld_charge_e": 0.26}, {"part": "Me", "count": 2, "distances_Å": {"B–C": 1.569}, "Hirshfeld_charge_e": -0.05}, {"part": "F", "count": 1, "distances_Å": {"B–F": 1.345}, "Hirshfeld_charge_e": -0.15}], "angles_degrees": {"C–B–C": [125], "C–B–F": [117, 118]}, "zero_point_energy_eV": 2.173, "atoms_Å": "B 0.000 0.000 0.000; C 1.134 -0.663 -0.858; H 1.998 -0.008 -0.993; H 0.724 -0.863 -1.857; H 1.461 -1.625 -0.457; C -1.031 -0.784 0.886; H -0.559 -0.985 1.857; H -1.945 -0.217 1.079; H -1.286 -1.758 0.461; F -0.094 1.341 -0.029"}}, {"species": "BMe2F⁺", "spin": "doublet", "⟨S²⟩_in_ωB97M-V": 0.75, "starts_relaxed": {"by the learned potential": 18, "by DFT": 2}, "in_ωB97X-D3(BJ)": {"parts": [{"part": "B", "count": 1, "Hirshfeld_charge_e": 0.4, "Hirshfeld_spin": 0.17}, {"part": "Me", "count": 2, "distances_Å": {"B–C": 1.634}, "Hirshfeld_charge_e": 0.31, "Hirshfeld_spin": 0.38}, {"part": "F", "count": 1, "distances_Å": {"B–F": 1.272}, "Hirshfeld_charge_e": -0.02, "Hirshfeld_spin": 0.06}], "angles_degrees": {"C–B–C": [109], "C–B–F": [126]}, "zero_point_energy_eV": 2.088, "atoms_Å": "B 0.000 0.000 0.000; C 0.906 -1.083 -0.821; H 1.904 -0.761 -0.489; H 0.658 -0.774 -1.847; H 0.733 -2.139 -0.652; C -1.040 -0.817 0.964; H -0.741 -0.395 1.934; H -1.986 -0.413 0.575; H -1.014 -1.899 0.954; F 0.086 1.266 -0.092"}}], "run_times": ["ωB97X-D3(BJ) relaxations of a neutral species, with its vibrations, and its single points in four functionals and with spin–orbit coupling, and its ions at that structure, its Hartree–Fock orbitals and its dipole in small fields, in PySCF, 5 runs (1 to 10 atoms): 14 to 576 s each on 4 vCPUs (AMD EPYC).", "CCSD(T) in a quadruple-zeta basis, in PySCF, 2 runs (10 atoms): 159 to 233 s each on 8 vCPUs (AMD EPYC).", "search over the ions' shapes, conformers and spins, with the learned potential OrbMol-v2, 4 runs (4 to 10 atoms): 22 to 34 s each on 4 vCPUs (AMD EPYC).", "ωB97X-D3(BJ) relaxations of a cation, with its vibrations, and its single points in four functionals and with spin–orbit coupling, in PySCF, 5 runs (1 to 10 atoms): 10 to 414 s each on 4 vCPUs (AMD EPYC).", "ωB97X-D3(BJ) relaxations of an anion, in PySCF (10 atoms): 157 s on 4 vCPUs (AMD EPYC).", "CCSD(T) in a quadruple-zeta basis, in PySCF, 12 runs (1 to 9 atoms): 7 to 128 s each on 4 vCPUs (AMD EPYC, Intel Xeon).", "ωB97X-D3(BJ) relaxations of an anion, with its vibrations, and its single points in four functionals and with spin–orbit coupling, in PySCF, 4 runs (1 to 9 atoms): 13 to 258 s each on 4 vCPUs (AMD EPYC)."]}